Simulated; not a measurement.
{"formula": "Ta2Nb2Tc", "space_group": "I4/mmm", "property": "orbital make-up of the electronic states", "method": {"name": "r²SCAN, with Löwdin's projections of the states", "program": "our DFT code", "known_error": "In our tests on 61 crystals, our DFT code and VASP agreed within 0.05 eV on a centre and 1 point on a share nine times in ten, but another choice of orbitals often changes a share by 10 to 60% of itself, and typically moves a centre by 0.1 eV, or by 0.3 for an early metal's d and 0.7 for a metal's p."}, "notes": ["Our DFT code projects the states on free atoms' orbitals, made orthogonal by Löwdin's method, and our own script averages over energy, so counts and shares are approximate.", "A shell's centre is the mean energy of the middle 80% of its filled states, over all its element's atoms, and its marks are the means around their 10% and 90% points. Its count includes its share of the bonds, so a formally empty shell has one too.", "Energies are from the Fermi level, and states are counted down to −12 eV, or −17 for Ta 5d and Nb 4d. A shell may have gaps between its marks, so its centre is a mean and needn't be a level. Weight in a distant band can pull a mark far out, and the centre too.", "Densities of states are of both spins, and are converged to about 5%, except beside narrow peaks and in dips. Those at the Fermi level are averaged over about 0.1 eV, so beside a steep edge they take in its tail.", "The rest of the states lies in shells that aren't named, such as most elements' outer s, or in no orbital, as between the atoms. Most metals' empty p shells aren't projected on, so their neighbours' counts and shares take in part of that weight.", "These states are calculated without spin–orbit coupling, which would split Ta 5d."], "values": {"filled_shells": {"Ta 5d": {"electrons_per_atom": 3.9, "centre_eV": -2.19, "lower_mark_eV": -4.1, "upper_mark_eV": -0.5}, "Nb 4d": {"electrons_per_atom": 4.3, "centre_eV": -1.71, "lower_mark_eV": -3.6, "upper_mark_eV": -0.4}, "Tc 4d": {"electrons_per_atom": 6.2, "centre_eV": -2.45, "lower_mark_eV": -4.2, "upper_mark_eV": -0.8}}, "states_at_the_fermi_level_per_eV_per_atom": 0.72, "mean_states_per_eV_per_atom_in_ranges_from_the_fermi_level": {"−1.5 to 0 eV": 1.24, "−0.3 to 0 eV": 0.93, "0 to 0.3 eV": 0.6, "0 to 1.5 eV": 0.47}, "shares_at_the_fermi_level_percent": {"Nb 4d": 46, "Ta 5d": 28, "Tc 4d": 9, "the rest": 17}, "states_at_the_fermi_level_per_eV_per_atom_of_its_element": {"Ta 5d": 0.49, "Nb 4d": 0.82, "Tc 4d": 0.34}}, "structure": {"cell": {"a": 3.221, "c": 16.485}, "sites": [["Ta", "4e", 0, 0, 0.4053], ["Nb", "4e", 0, 0, 0.2004], ["Tc", "2a", 0, 0, 0]], "relaxed_in": "r²SCAN", "starting_structure": "a calculated one from the Alexandria database"}, "ground_state": {"method": "r²SCAN", "program": "our DFT code", "energy_above_hull_meV_per_atom": 16, "magnetic_order": "none"}, "notes_on_the_results": {"notes": ["Within 1.5 eV of the Fermi level the density of states, per eV and atom and averaged over about 0.1 eV, is highest (1.57) at −1.05 eV. It stays above half of that from −2.63 to −0.03 eV, which reaches beyond those 1.5 eV. Within 1.5 eV of the Fermi level it is lowest (0.32) at +0.85 eV."]}, "run_times": {"this_property": ["Our DFT code, r²SCAN single point with density of states (5 atoms, 11×11×11 k-mesh, 21×21×21 k-mesh for the density of states): 10 s on 16 vCPUs (AMD EPYC)."]}}